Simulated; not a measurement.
{"formula": "Ge8Se7S", "space_group": "P-1", "property": "point defect", "of": {"defect": "N on S's site"}, "method": {"name": "r²SCAN+rVV10 supercell at one k-point, searched from several starting structures in PBEsol, corrected for its size, and set against HSE06's band edges, with the energies of the states that are stable or nearly so from a larger supercell of 192 atoms", "program": "VASP 6.6.1, with our DFT code for the band edges and the permittivity, and pydefect 0.10.1 for the correction", "known_error": "Twenty-four acceptors' levels were 0.26 eV from measured ones on average, and mostly too deep, and localised holes were up to 0.8 eV too deep; formation energies were 0.5 eV off for Schottky and Frenkel pairs, nearly all in halides, and a like calculation of neutral oxygen vacancies was 0.8 eV off; those tests had no larger supercell, with which 21 acceptors' error fell from 0.22 to 0.16 eV."}, "notes": ["Charges from +1 to −1 were calculated, in a supercell of 96 atoms whose images lie 12.4 Å apart. There, at one mean-value k-point, away from Γ, VASP relaxed 16 defect structures with PBEsol, and then, with r²SCAN+rVV10, the best at each charge that the defect held. A relaxation stops, often at its first step in the second functional, once it is predicted to gain under 4 meV more in the first or 8 meV in the second, and that gain is counted. One that runs out of steps may have up to 50 meV left. The size correction (after Kumagai and Oba) uses a static permittivity of 17 to 22 by axis.", "N₂ is taken as no richer than at 1000 K and 1 bar, and all else is at 0 K."], "caution": "Some of these results are doubtful; see the notes after them.", "values": {"host_band_gap_eV": 1.41, "stable_charges": [0, -1], "further_charges_may_be_stable": true, "transition_levels": [{"charges": "0/-1", "above_valence_band_eV": 0.18, "below_conduction_band_eV": 1.23}], "formation_energy_with_fermi_level_at_valence_band_top_eV": {"+1": 2.5, "0": 2.3, "-1": 2.48}, "formation_energy_with_fermi_level_in_mid_gap_eV": 1.78, "growth_for_these_energies": {"favours_the_defect": "most", "chemical_potentials_from_elements_at_0_K_eV": {"N": -1.03, "S": -0.6}, "in_equilibrium_with": ["the phases into which the crystal would decompose, in its place", "elemental Ge", "N₂ gas at 1000 K and 1 bar", "solid GeS₂ from the Materials Project"]}, "unpaired_electrons": {"0": 1, "-1": 0}}, "structure": {"cell": {"a": 8.805, "b": 8.805, "c": 11.539, "alpha": 73.81, "beta": 73.65, "gamma": 62.17}, "sites": [["Ge", "2i", 0.088, 0.2162, 0.1227], ["Ge", "2i", 0.0898, 0.4721, 0.6256], ["Ge", "2i", 0.1533, 0.0244, 0.8768], ["Ge", "2i", 0.1587, 0.7781, 0.3762], ["Ge", "2i", 0.3332, 0.7267, 0.6297], ["Ge", "2i", 0.3495, 0.4641, 0.1214], ["Ge", "2i", 0.4004, 0.2845, 0.8785], ["Ge", "2i", 0.409, 0.0274, 0.3754], ["Se", "2i", 0.0305, 0.5211, 0.1459], ["Se", "2i", 0.1023, 0.0964, 0.3512], ["Se", "2i", 0.1471, 0.1537, 0.6481], ["Se", "2i", 0.2808, 0.7701, 0.1469], ["Se", "2i", 0.358, 0.3437, 0.3496], ["Se", "2i", 0.3936, 0.4076, 0.6505], ["Se", "2i", 0.4698, 0.9778, 0.8529], ["S", "2i", 0.2156, 0.7361, 0.8467]], "relaxed_in": "r²SCAN+rVV10", "starting_structure": "an ordered model of a disordered alloy, made by putting other elements into a structure from the Materials Project or the Crystallography Open Database and relaxing it with the learned potential PET-OMat"}, "ground_state": {"method": "r²SCAN+rVV10", "program": "our DFT code", "energy_above_hull_meV_per_atom": 30, "magnetic_order": "none"}, "notes_on_the_results": {"notes": ["Aligned by the mean electrostatic potential, HSE06's valence-band top lies 0.14 eV below r²SCAN+rVV10's, and its conduction-band bottom 0.20 eV above r²SCAN+rVV10's, whose gap is 1.07 eV with the supercell's settings. Unless it is said below, a deep level stays put while those edges move, so its depth changes by that edge's shift.", "With r²SCAN+rVV10, VASP also relaxed the states that are stable or nearly so in a larger supercell, of 192 atoms whose images lie 16.4 Å apart, and corrected them likewise. That changed their energies by 0.00 eV at +1, +0.01 eV at 0, −0.06 eV at 0 with the hole trapped and −0.01 eV at −1. The results include those changes, while the structures, the relaxation that follows a capture and any other state's energy are the first cell's. Counting from the valence-band top, the first cell alone gave (0/−1) at 0.13 eV.", "At the level (0/−1) the hole is localised on and around one Ge (one with 1 N and 2 Se neighbours), though it is at the point of spreading. Its energy is taken from the orbital that it empties, in the distorted cell with that orbital filled, since r²SCAN would spread it out, and moves with the valence-band top from r²SCAN to HSE06. It isn't known whether the defect can turn positive, since no starting structure put a second hole into the first one's distortion.", "At a charge of −1, it has 3 Ge at 1.93 Å, where S had 3 Ge at 2.44 Å, and lies 0.4 Å off the site. At a charge of 0 the defect has the localised hole. 25% of its orbital is on one Ge, with 13% on one N and 16% in all on two Se nearby. The Ge's bond to N, of 1.93 Å, shortens by 0.05 Å, and its 2 bonds to Se, of 2.65 Å, shorten by 0.15 Å. The Ge moves 0.28 Å relative to those neighbours.", "These energies put the crystal 30 meV per atom above its competing phases of other formulas, which is within the functional's error, so it is taken as level with them, which narrows the chemical potentials' range or fixes them.", "The following capture's numbers are only for information, and aren't settled, since the carrier is loosely trapped, and in GaN such a one's emission came out 0.8 eV too low. At a charge of 0 the defect can capture an electron from the conduction-band bottom, which frees 1.23 eV. The atoms then move, by 3.8 amu^½ Å in mass-weighted distance, and give 0.50 eV to phonons, so the emission peaks at 0.73 eV. Of that relaxation, 0.05 eV is the correction for the cell's size, mostly for the ions' polarisation beyond it. The motion and its forces are only those within the cell. By the forces that set off that motion, the phonons' mean energy is 33 meV, and so the Huang–Rhys factor is 15. That makes the band 0.30 eV wide at half its height in the cold, and 0.40 eV at 300 K. The two states' parabolas cross 0.27 eV up, which is the classical barrier to capture without light. Any error in HSE06's gap passes into these energies.", "At a charge of +1, where it isn't stable, the last carriers may be the band's own, which only so small a cell holds near the defect. At a charge of 0 the hole is no deeper than so loose a carrier can come out too deep, so it may not be localised at all. In GaN, two holes that spread as far over their neighbours as this one still came out about 0.2 eV too deep in the larger supercell. Only the nearest neighbours are listed, so longer bonds may be left out.", "The remaining notes are on the crystal's structure and ground state.", "At its size, the gap in r²SCAN+rVV10 is typically 20 to 40% too narrow, by our tests, and can be under half the real one."]}, "run_times": {"this_property": ["Our DFT code, r²SCAN single point, 2 runs (32 atoms): 56 s (18 k-points) and 95 s (60 k-points) on 4 vCPUs (Intel Xeon).", "Our DFT code, r²SCAN single point with band energies (32 atoms, 18 k-points, bands at 68 k-points): 4 s on one H100 GPU.", "Our DFT code, r²SCAN single point with band energies, 2 runs (32 atoms): 54 s (32 k-points, bands at 4 k-points) and 77 s (18 k-points, bands at 52 k-points) on 4 vCPUs (Intel Xeon 6975P-C).", "Our DFT code, HSE06 single point with band energies (32 atoms, 12 k-points, bands at 9 k-points): 14 min on 32 vCPUs (Intel Xeon).", "Our DFT code, r²SCAN DFPT Γ-point phonons, permittivity and Born charges with their ground state (32 atoms, 48 k-points, 100-point k-mesh for the density and further k-points of its own for the field's response): 9.6 min on 32 vCPUs (AMD EPYC).", "pydefect, finite-size charge corrections, 23 runs: 2 to 4 s each on 4 vCPUs, summing to 64 s.", "Its runs, timed or not, include those on the perfect crystal, and any on an element, but not those behind its hull of competing phases."]}}